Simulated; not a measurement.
{"formula": "Y4PdCu2Zn", "space_group": "R-3m", "property": "relaxed structure and formation energy", "method": {"name": "r²SCAN", "program": "dft", "known_error": "On alloys and other crystals with few anions or none in our tests, it missed measured formation enthalpies by 0.05 eV per atom and volumes by 1.5% on average. Its competing phases and elements may have used any of our builds. Put on one zero, their energies agreed within 0.13 meV per atom in nine of ten, but about one magnetic run in fifty ended in another state."}, "notes": ["A learned potential took the relaxation's first steps, and DFT finished it. No distortion of lower symmetry was looked for, except any that an order of spins or orbitals brings, so the crystal may be unstable against one.", "The hull is built from a list of measured and predicted phases of these elements, in the same method. Most of those were relaxed by a learned potential and then loosely by DFT, which in a few left the potential's cell as it was.", "In our tests the cohesive energies of 22 transition metals missed by 0.4 eV per atom on average, and a compound carries its elements' errors in proportion.", "The states at the Fermi level are averaged over about 0.1 eV.", "A label such as Y1 counts that element's sites, in the structure's order.", "The formation energy is relative to hcp Y (ferromagnetic in r²SCAN, unlike the real metal; the moments lower that metal by about 40 meV per Y atom), fcc Pd (ferromagnetic in r²SCAN, unlike the real metal; the moments lower that metal by about 10 meV per Pd atom), fcc Cu and hcp Zn.", "Our list of phases has no other structure of this formula, so none was compared."], "values": {"formation_energy_eV_per_atom": -0.433, "energy_above_hull_meV_per_atom": 19, "cohesive_energy_eV_per_atom": 4.16, "band_gap_eV": 0.0, "states_at_fermi_level_per_eV_per_atom": 0.54, "unenhanced_sommerfeld_coefficient_mJ_per_K2_per_mol_of_atoms": 1.27, "density_g_per_cm3": 6.34, "volume_Å3_per_atom": 21.42, "magnetic_order": "none", "dimensions_of_bonding": 3, "is_polar": false, "nearest_neighbours_Å": {"Y–Cu": 2.97, "Y–Pd": 2.99, "Y–Zn": 3.04}, "neighbours": {"Y1": "4 Cu (1 at 2.97 and 3 at 2.98 Å), 1 Pd at 2.99 Å, 3 Zn at 3.04 Å and 6 Y (3 at 3.49 and 3 at 3.55 Å)", "Y2": "3 Pd at 3.02 Å, 1 Zn at 3.07 Å, 4 Cu (3 at 3.08 and 1 at 3.11 Å) and 6 Y (3 at 3.46 and 3 at 3.49 Å)", "Pd": "8 Y (2 at 2.99 and 6 at 3.02 Å) and 6 Cu at 3.56 Å", "Cu": "8 Y at 2.97 to 3.11 Å, 3 Zn at 3.44 Å and 3 Pd at 3.56 Å", "Zn": "8 Y (6 at 3.04 and 2 at 3.07 Å) and 6 Cu at 3.44 Å"}, "lowest_mixture_of_other_formulas": [{"formula": "Y2PdCu", "space_group": "P2_1/m", "share_of_atoms": 0.5, "formation_energy_eV_per_atom": -0.591, "structure_is_from": "OQMD"}, {"formula": "YCu", "space_group": "Pnma", "share_of_atoms": 0.25, "formation_energy_eV_per_atom": -0.242, "structure_is_from": "the Materials Project"}, {"formula": "YZn", "space_group": "Pm-3m", "share_of_atoms": 0.25, "formation_energy_eV_per_atom": -0.385, "structure_is_from": "the Materials Project"}], "energy_above_that_mixture_meV_per_atom": 19}, "structure": {"cell": {"a": 4.945, "c": 24.28}, "sites": [["Y", "6c", 0, 0, 0.1232], ["Y", "6c", 0, 0, 0.3737], ["Pd", "3a", 0, 0, 0], ["Cu", "6c", 0, 0, 0.2456], ["Zn", "3b", 0, 0, 0.5]], "relaxed_in": "r²SCAN", "before_relaxation": {"source": "a calculated one from the Alexandria database", "space_group": "R-3m", "cell": {"a": 4.972, "c": 24.443}, "sites": [["Y", "6c", 0, 0, 0.1233], ["Y", "6c", 0, 0, 0.3737], ["Pd", "3a", 0, 0, 0], ["Cu", "6c", 0, 0, 0.2455], ["Zn", "3b", 0, 0, 0.5]]}}, "notes_on_the_results": {"notes": ["No lower state came from starting with parallel spins."]}, "run_times": {"relaxation_and_ground_state": ["The learned potential PET-MAD, first guess at the structure, which DFT may not use (8 atoms): 11 s on 4 vCPUs (Intel Xeon).", "r²SCAN single point, 5 runs (8 atoms): from 10 s (196 k-points, light settings) to 20 s (500 k-points) on 4 vCPUs (Intel Xeon), summing to 72 s.", "r²SCAN relaxation (8 atoms, 256 k-points, 5 steps): 8 s on 16 vCPUs (AMD EPYC).", "r²SCAN single point with band energies (8 atoms, 256 k-points, bands at 150 k-points): 9 s on 16 vCPUs (Intel Xeon).", "Together these used 10 vCPU-minutes."]}}